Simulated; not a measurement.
{"film": "amorphous InGaZnO₄ (cooled at 270 K/ps)", "defect": "one added H", "method": "Plane-wave PAW DFT in VASP 6.6.1, with the potentials In_d, Ga_d_GW, Zn, O and H, at 450 eV, in a periodic amorphous cell of about 72 metal atoms, made self-consistent at the one k-point (¼, ¼, ¼). Each run begins with a rough one in PBEsol, which in a charged cell gives a BRMIX warning, as it starts from neutral atoms. Every run is a single point at a structure that r²SCAN relaxed in our DFT code, in a cell that a learned potential had quenched. A defect's structure is a minimum from a search about one site. It needn't be the lowest there, nor its charge the stable one. The cell has one defect for about 100 O, and a uniform background cancels any charge. Its O are matched to the perfect film's by the least movement, which also names any vacant site, and a distance from the defect is from the nearest of that site and its H. r²SCAN and LAK are meta-GGAs, and HSE06 is a screened hybrid. A quadrupole coupling, as NMR sees it, is C_Q = eQV_zz/h, where V_zz is the largest principal value in size of the electric field gradient at the nucleus, with the atoms at rest and no spin. η is that tensor's asymmetry, from 0 to 1, and near 1 the sign of C_Q means little. Q is 2.85783 for ²H, −25.58 for ¹⁷O, 772 for ¹¹⁵In, 107 for ⁷¹Ga and 122 for ⁶⁷Zn, in mb (Pyykkö, Mol. Phys. 116, 1328, 2018), the last good to 8%. The cores are frozen, so their polarisation is left out. The atoms described are any H, any hydroxyl's O, the nearest metal to any H on metal and, where electrons are trapped, the nearby metal or pair of metals whose spheres gain most s electrons in r²SCAN. Beside an H, those must also match the metals that hold the electrons in our DFT code. If that leaves no O or no metal, the most changed one is added, which is that within 4 Å whose 1s level the defect moves most, up or down. In, Ga and Zn count as bonded to O within 2.65, 2.35 and 2.5 Å, and to H within 2.45, 2.2 and 2.25, and H to O within 1.3.", "film's_making": "The film is modelled by 8 cubic, periodic and stoichiometric cells of 168 atoms, with no surface and no hydrogen of their own. A learned potential cooled each from a melt, at 270 K/ps from 1,900 to 700 K, at no pressure. r²SCAN relaxed the cells to zero pressure, though a cube keeps a shear stress of about 1 GPa, and aged them: it put a vacancy (neutral, and +2) or a proton at each O, or a hydride beside each metal atom, relaxed, undid that and relaxed again, and kept any form that was over 0.04 eV lower with no O–O or metal–metal bond. A wider search can still find lower ones. A sputtered or ALD film isn't made so, and its structure may differ.", "known_errors": "Against PySCF's r²SCAN with all electrons in 11 small molecules, the gradients at In, Ga and Zn were on average 10 to 12% too small with the usual potentials, and 2 to 4% with semicore ones, which free the next s and p shells. With either they were about 4% too small at O, and 3% too large at H. In four cells of amorphous InGaZnO₄, semicore potentials raised In's by 10%, Ga's by 9% and Zn's by 4%. No value here is corrected for that. In five defects' cells with the usual potentials, a cutoff of 600 eV or four k-points moved an element's in r²SCAN by under 1% on average. No larger cell was tried, and no second code has repeated a film.", "lab_check": "Against seven measured couplings of Zn, Ga and O in crystalline oxides and hydroxides, r²SCAN's median miss was 20%, which misses our bar of 15%, LAK's 20% and HSE06's 18%. r²SCAN's were 20 to 26% too small at three Ga, 43% at the one Zn, and up to 17% too large at three O. With semicore potentials, which we tried afterwards, its median miss was 18%. We found none at In or H, or in a film.", "series": "Quadrupole couplings: added H atoms in amorphous InGaZnO₄ (cooled at 270 K/ps)", "cell": {"name": "cell 5, site 114", "atoms_with_no_defect": "In24 Ga24 Zn24 O96", "side_Å": 12.91, "film's_density_g/cm³": 5.75}, "charge": "+1", "hydrogen_is": "a hydroxyl", "atoms_within_4_Å_of_the_defect_or_described_below,_by_their_numbers_in_this_cell,_xyz_in_Å": "H 168: 0.00 0.00 0.00; O 125: -0.61 0.79 0.00; O 103: 1.20 -1.17 0.01; O 83: 0.72 0.57 -2.33; Ga 40: -2.45 0.45 0.32; Ga 32: -1.04 0.76 -2.27; Ga 43: 0.31 -2.60 -0.70; In 14: 0.04 2.32 1.55; Zn 56: 1.60 2.02 -1.10; O 100: 2.05 1.77 0.98; In 23: 2.11 -0.11 1.98; Zn 55: 2.17 -0.70 -1.84; O 161: -2.47 -0.24 -1.61; O 120: 0.37 0.70 3.07; O 113: -2.88 -1.06 1.18; O 152: -2.07 1.81 1.89; O 155: 3.16 0.88 -1.38; O 115: -0.09 -2.59 -2.50; O 163: 0.32 3.59 -0.16; O 114: -1.21 -3.48 -0.11; O 144: -1.86 2.44 -2.11", "about_this_form": ["The perfect film here is a lower form of the cell, to which the search for this defect led."], "nuclei": [{"nucleus": "²H of atom 168", "is": "a hydroxyl's H", "neighbours_(and_how_many_O_each_metal_has)": "nearest O at 1.002 and 1.67 Å; its O has Ga at 1.89 Å (5 O), In at 2.27 Å (6 O), Ga at 2.31 Å (5 O)", "C_Q_MHz": {"r²SCAN": 0.188, "LAK": 0.185, "HSE06": 0.188}, "η": {"r²SCAN": 0.07, "LAK": 0.08, "HSE06": 0.08}}, {"nucleus": "¹⁷O of atom 125", "is": "a hydroxyl's O", "neighbours_(and_how_many_O_each_metal_has)": "Ga at 1.89 Å (5 O), In at 2.27 Å (6 O), Ga at 2.31 Å (5 O); H at 1.002 Å", "from_the_defect_Å": 1.0, "in_the_perfect_film": "Ga at 1.82 Å (5 O), Ga at 1.94 Å (5 O), In at 2.18 Å (6 O)", "moved_from_there_Å": 0.31, "in_the_perfect_film_in_r²SCAN": {"C_Q_MHz": 4.41, "η": 0.31}, "C_Q_MHz": {"r²SCAN": -4.99, "LAK": -5.22, "HSE06": -5.01}, "η": {"r²SCAN": 0.71, "LAK": 0.66, "HSE06": 0.72}}, {"nucleus": "⁷¹Ga of atom 40", "is": "the most changed metal within 4 Å", "neighbours": "O at 1.79, 1.89, 1.94, 2.06 and 2.11 Å; nearest metal Ga at 2.97 Å", "from_the_defect_Å": 2.51, "in_the_perfect_film": "O at 1.80, 1.82, 1.95, 2.04 and 2.24 Å; nearest metal Ga at 2.88 Å", "moved_from_there_Å": 0.18, "in_the_perfect_film_in_r²SCAN": {"C_Q_MHz": -27.7, "η": 0.88}, "C_Q_MHz": {"r²SCAN": 16.3, "LAK": 16.5, "HSE06": 16.9}, "η": {"r²SCAN": 0.9, "LAK": 0.89, "HSE06": 0.93}}], "other_atoms_within_4_Å": {"columns": "the atom (and its neighbours), its distance from the defect in Å, C_Q in MHz in the perfect film in r²SCAN, the same here in r²SCAN, LAK and HSE06, and η here in r²SCAN", "rows": ["O 103 (In2GaZn) 1.67 -4.39 -4.04 -3.85 -4.16 0.28", "O 83 (GaZn3) 2.50 4.92 5.10 4.84 5.21 0.49", "Ga 32 (5 O) 2.61 -31.1 -33.0 -33.2 -34.5 0.38", "Ga 43 (4 O) 2.71 23.3 19.6 19.6 20.6 0.78", "In 14 (6 O) 2.79 149 134 132 143 0.38", "Zn 56 (5 O) 2.80 19.3 18.1 18.4 18.0 0.48", "O 100 (In2Zn2) 2.89 2.74 -2.82 -2.71 -2.92 0.91", "In 23 (6 O) 2.89 -239 -272 -270 -289 0.52", "Zn 55 (5 O) 2.93 -13.0 -12.8 -13.2 -13.3 0.82", "O 161 (InGa2, was InGa3) 2.96 1.62 3.88 3.68 4.05 0.40", "O 120 (In3Zn) 3.17 -3.62 -3.58 -3.27 -3.81 0.19", "O 113 (InGaZn) 3.29 4.40 4.04 3.64 4.28 0.81", "O 152 (In3Ga) 3.34 -1.72 1.69 1.61 1.75 0.89", "O 155 (Zn4) 3.56 -0.83 -0.78 -0.77 -0.81 0.77", "O 115 (GaZn2) 3.60 4.11 3.92 3.62 4.11 0.22", "O 163 (InGaZn2) 3.61 2.42 2.24 2.11 2.37 0.57", "O 114 (GaZn3) 3.68 2.97 2.49 2.29 2.59 0.51", "O 144 (Ga3) 3.73 5.06 5.59 5.24 5.76 0.15"]}, "run_times": ["r²SCAN ground state, with core levels and field gradients, in VASP, 2 runs (168 to 169 atoms): 639 to 847 s each on 16 vCPUs (AMD EPYC, Intel Xeon).", "LAK ground state, with core levels and field gradients, in VASP (169 atoms): 935 s on 16 vCPUs (AMD EPYC).", "HSE06 ground state, with core levels and field gradients, in VASP (169 atoms): 2,677 s on 16 vCPUs (Intel Xeon)."]}